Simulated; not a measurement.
{"series": "Core levels after adsorption of compounds of Ti on bare CoSi₂(111), ending in a Si–Co–Si trilayer", "what_changes": "the ligands", "about": "These values are gathered from the members' own records, and the series may have further members that aren't given here. A pair of members is compared in the methods that have both. The methods disagree on it if two put it in opposite orders, each by more than any stated margin, and it's otherwise too close to tell if one is within that margin. Signs are counted likewise. A percentage is null where the mean size is within the margin. Agreement between methods doesn't show that they're right.", "quantities": [{"quantity": "Ti 2p3/2 binding energy from the Fermi level, in eV", "methods_and_checks": ["Plane-wave PAW DFT in VASP 6.6.1, as the difference of total energies with and without a core hole, corrected on a surface for the hole's periodic images. Each functional takes the same structure, which r²SCAN+rVV10 in our DFT code relaxed, mostly from a learned potential's proposal. Each element's binding energies are tied to one measured line, so the functionals' agreement on their size shows little, and it's their changes between members that test them. The runs have a frozen core, and on our test molecules r²SCAN's 2p shifts of Al, Si, P and S were on average 6 to 7% larger than all-electron PySCF's, by up to 0.6 eV, and some metals' were off by as large a share or more. A small shift whose initial- and final-state parts nearly cancel can be off by a larger one. A member with unlike atoms of an element gives the sort that its note names. Unless the quantity names an element, that atom can be of another element from one member to the next, as the one that binds comes first. Outside metals each face has its own zero, its vacuum level, so a change of binding energy between faces includes that of their potentials, and spectra wouldn't show it as it stands. Members can differ in their site and coverage, and their own records have the known errors."], "members": [{"member": "TiF4", "note": "2p3/2 of Ti in TiF4, bonded to 4 F, and to Co of the surface; its own record has a doubt; its sort is unchecked against measurements. The runs have no spin, and for such a Ti cases with and without spin compare poorly.", "RPBE": 455.86, "PBEsol": 455.83}, {"member": "TiCl4", "note": "2p3/2 of Ti in TiCl4, bonded to 4 Cl, and to Co and 2 Si of the surface; its own record has a doubt; its sort is unchecked against measurements. The runs have no spin, and for such a Ti cases with and without spin compare poorly.", "RPBE": 455.21, "PBEsol": 455.17}, {"member": "TiBr4", "note": "2p3/2 of Ti in TiBr4, bonded to 4 Br, and to Co and 3 Si of the surface; its own record has a doubt; its sort is unchecked against measurements. The runs have no spin, and for such a Ti cases with and without spin compare poorly.", "RPBE": 455.15, "PBEsol": 455.12}, {"member": "TiI4", "note": "The runs have no spin, and for such a Ti cases with and without spin compare poorly.", "RPBE": 454.77, "PBEsol": 454.77}, {"member": "Ti(OMe)4", "note": "2p3/2 of Ti in Ti(OMe)4, bonded to 4 O, and to Co of the surface; its own record has a doubt; its sort is unchecked against measurements. The runs have no spin, and for such a Ti cases with and without spin compare poorly.", "RPBE": 455.77, "PBEsol": 455.76}, {"member": "Ti(NMe2)4", "note": "2p3/2 of Ti in Ti(NMe2)4, bonded to 4 N, and to Co of the surface; its own record has a doubt; its sort is unchecked against measurements. The runs have no spin, and for such a Ti cases with and without spin compare poorly.", "RPBE": 455.21, "PBEsol": 455.18}]}, {"quantity": "shift of the named atom's line from the free molecule's, in eV", "methods_and_checks": ["Plane-wave PAW DFT in VASP 6.6.1, as the difference of total energies with and without a core hole, corrected on a surface for the hole's periodic images. Each functional takes the same structure, which r²SCAN+rVV10 in our DFT code relaxed, mostly from a learned potential's proposal. Each element's binding energies are tied to one measured line, so the functionals' agreement on their size shows little, and it's their changes between members that test them. The runs have a frozen core, and on our test molecules r²SCAN's 2p shifts of Al, Si, P and S were on average 6 to 7% larger than all-electron PySCF's, by up to 0.6 eV, and some metals' were off by as large a share or more. A small shift whose initial- and final-state parts nearly cancel can be off by a larger one. A member with unlike atoms of an element gives the sort that its note names. Unless the quantity names an element, that atom can be of another element from one member to the next, as the one that binds comes first. Outside metals each face has its own zero, its vacuum level, so a change of binding energy between faces includes that of their potentials, and spectra wouldn't show it as it stands. Members can differ in their site and coverage, and their own records have the known errors."], "members": [{"member": "TiF4", "note": "2p3/2 of Ti in TiF4, bonded to 4 F, and to Co of the surface; counted from free TiF4's Ti bonded to 4 F; its own record has a doubt; its sort is unchecked against measurements. The runs have no spin, and for such a Ti cases with and without spin compare poorly.", "RPBE": -6.0, "PBEsol": -5.91}, {"member": "TiCl4", "note": "2p3/2 of Ti in TiCl4, bonded to 4 Cl, and to Co and 2 Si of the surface; counted from free TiCl4's Ti bonded to 4 Cl; its own record has a doubt; its sort is unchecked against measurements. The runs have no spin, and for such a Ti cases with and without spin compare poorly.", "RPBE": -4.33, "PBEsol": -4.18}, {"member": "TiBr4", "note": "2p3/2 of Ti in TiBr4, bonded to 4 Br, and to Co and 3 Si of the surface; counted from free TiBr4's Ti bonded to 4 Br; its own record has a doubt; its sort is unchecked against measurements. The runs have no spin, and for such a Ti cases with and without spin compare poorly.", "RPBE": -3.54, "PBEsol": -3.44}, {"member": "TiI4", "note": "The runs have no spin, and for such a Ti cases with and without spin compare poorly.", "RPBE": -2.95, "PBEsol": -2.85}, {"member": "Ti(OMe)4", "note": "2p3/2 of Ti in Ti(OMe)4, bonded to 4 O, and to Co of the surface; counted from free Ti(OMe)4's Ti bonded to 4 O; its own record has a doubt; its sort is unchecked against measurements. The runs have no spin, and for such a Ti cases with and without spin compare poorly.", "RPBE": -1.54, "PBEsol": -1.35}, {"member": "Ti(NMe2)4", "note": "2p3/2 of Ti in Ti(NMe2)4, bonded to 4 N, and to Co of the surface; counted from free Ti(NMe2)4's Ti bonded to 4 N; its own record has a doubt; its sort is unchecked against measurements. The runs have no spin, and for such a Ti cases with and without spin compare poorly.", "RPBE": -0.13, "PBEsol": 0.07}]}, {"quantity": "shift from the substrate's own line, of a surface atom that the species has changed, in eV", "methods_and_checks": ["Plane-wave PAW DFT in VASP 6.6.1, as the difference of total energies with and without a core hole, corrected on a surface for the hole's periodic images. Each functional takes the same structure, which r²SCAN+rVV10 in our DFT code relaxed, mostly from a learned potential's proposal. Each element's binding energies are tied to one measured line, so the functionals' agreement on their size shows little, and it's their changes between members that test them. The runs have a frozen core, and on our test molecules r²SCAN's 2p shifts of Al, Si, P and S were on average 6 to 7% larger than all-electron PySCF's, by up to 0.6 eV, and some metals' were off by as large a share or more. A small shift whose initial- and final-state parts nearly cancel can be off by a larger one. A member with unlike atoms of an element gives the sort that its note names. Unless the quantity names an element, that atom can be of another element from one member to the next, as the one that binds comes first. Outside metals each face has its own zero, its vacuum level, so a change of binding energy between faces includes that of their potentials, and spectra wouldn't show it as it stands. Members can differ in their site and coverage, and their own records have the known errors."], "members": [{"member": "TiF4", "note": "2p3/2 of surface Co bonded to 7 Si, and to Ti of the species; its sort is unchecked against measurements", "r²SCAN": 0.23, "RPBE": 0.19, "PBEsol": 0.19}, {"member": "TiCl4", "note": "2p3/2 of surface Si bonded to 3 Co and 2 Si, and to Cl and Ti of the species; its sort is unchecked against measurements", "r²SCAN": 0.12, "RPBE": 0.09, "PBEsol": 0.1}, {"member": "TiBr4", "note": "2p3/2 of surface Si bonded to 3 Co and 3 Si, and to Br and Ti of the species; its sort is unchecked against measurements", "r²SCAN": 0.11, "RPBE": 0.07, "PBEsol": 0.08}, {"member": "TiI4", "note": "2p3/2 of surface Si bonded to 3 Co and 2 Si, and to I and Ti of the species; its own record has a doubt; its sort is unchecked against measurements", "r²SCAN": -0.27, "RPBE": -0.28, "PBEsol": -0.25}, {"member": "Ti(OMe)4", "note": "2p3/2 of surface Co bonded to 7 Si, and to Ti of the species; its sort is unchecked against measurements", "r²SCAN": 0.31, "RPBE": 0.28, "PBEsol": 0.27}, {"member": "Ti(NMe2)4", "note": "2p3/2 of surface Co bonded to 7 Si, and to Ti of the species; its sort is unchecked against measurements", "r²SCAN": -0.19, "RPBE": -0.19, "PBEsol": -0.19}], "agreement": {"margin": 0.1, "all methods": {"on_each_member's_sign": {"agree": 4, "disagree": 0, "too_close_to_tell": 2}, "on_each_pair's_order": {"agree": 11, "disagree": 0, "too_close_to_tell": 4}}, "RPBE against r²SCAN": {"on_each_member's_sign": {"agree": 4, "disagree": 0, "too_close_to_tell": 2}, "on_each_pair's_order": {"agree": 11, "disagree": 0, "too_close_to_tell": 4}, "mean_difference": -0.025, "mean_absolute_difference_as_percent_of_the_mean_size": 12.2, "mean_absolute_difference_in_changes_between_members_as_percent_of_their_mean_size": 7.0}, "PBEsol against r²SCAN": {"on_each_member's_sign": {"agree": 4, "disagree": 0, "too_close_to_tell": 2}, "on_each_pair's_order": {"agree": 11, "disagree": 0, "too_close_to_tell": 4}, "mean_difference": -0.0183, "mean_absolute_difference_as_percent_of_the_mean_size": 12.2, "mean_absolute_difference_in_changes_between_members_as_percent_of_their_mean_size": 10.3}}}, {"quantity": "C 1s binding energy from the Fermi level, in eV", "methods_and_checks": ["Plane-wave PAW DFT in VASP 6.6.1, as the difference of total energies with and without a core hole, corrected on a surface for the hole's periodic images. Each functional takes the same structure, which r²SCAN+rVV10 in our DFT code relaxed, mostly from a learned potential's proposal. Each element's binding energies are tied to one measured line, so the functionals' agreement on their size shows little, and it's their changes between members that test them. The runs have a frozen core, and on our test molecules r²SCAN's 2p shifts of Al, Si, P and S were on average 6 to 7% larger than all-electron PySCF's, by up to 0.6 eV, and some metals' were off by as large a share or more. A small shift whose initial- and final-state parts nearly cancel can be off by a larger one. A member with unlike atoms of an element gives the sort that its note names. Unless the quantity names an element, that atom can be of another element from one member to the next, as the one that binds comes first. Outside metals each face has its own zero, its vacuum level, so a change of binding energy between faces includes that of their potentials, and spectra wouldn't show it as it stands. Members can differ in their site and coverage, and their own records have the known errors."], "members": [{"member": "Ti(OMe)4", "note": "1s of C in Ti(OMe)4, bonded to 3 H and O; its sort is unchecked against measurements", "r²SCAN": 286.6, "RPBE": 286.51, "PBEsol": 286.49}, {"member": "Ti(NMe2)4", "note": "1s of C in Ti(NMe2)4, bonded to 3 H and N; its sort is unchecked against measurements", "r²SCAN": 285.38, "RPBE": 285.39, "PBEsol": 285.38}], "agreement": {"margin": 0.1, "all methods": {"on_each_member's_sign": {"agree": 2, "disagree": 0}, "on_each_pair's_order": {"agree": 1, "disagree": 0}}, "RPBE against r²SCAN": {"on_each_member's_sign": {"agree": 2, "disagree": 0}, "on_each_pair's_order": {"agree": 1, "disagree": 0}, "mean_difference": -0.04, "mean_absolute_difference_as_percent_of_the_mean_size": 0.0, "mean_absolute_difference_in_changes_between_members_as_percent_of_their_mean_size": 8.2}, "PBEsol against r²SCAN": {"on_each_member's_sign": {"agree": 2, "disagree": 0}, "on_each_pair's_order": {"agree": 1, "disagree": 0}, "mean_difference": -0.055, "mean_absolute_difference_as_percent_of_the_mean_size": 0.0, "mean_absolute_difference_in_changes_between_members_as_percent_of_their_mean_size": 9.0}}}]}